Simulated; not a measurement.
{"formula": "BaTm2O4", "space_group": "Pnma", "property": "electric field gradients and quadrupole couplings", "method": {"name": "r²SCAN", "program": "our DFT code", "known_error": "In our tests on 74 crystals, 83 quadrupole couplings of various elements lay typically 10% from the measured ones, and within 25% four times in five, though small ones can be far off."}, "notes": ["The gradients are for atoms at rest. Vzz is the tensor's principal value of largest size. A coupling is the size of eQVzz/h, for the isotope's tabulated quadrupole moment Q (Stone, IAEA, INDC(NDS)-0833, 2021). A site's number counts its element's sites in the structure's order.", "Any hyperfine field from the 4f moments of Tm is left out.", "The remaining notes are on the crystal's structure and ground state.", "Tm is calculated as trivalent, with its 4f electrons held in the core, so their moment and levels are left out. Its PAW file is pslibrary's, regenerated with an added f projector that was set by agreement with VASP.", "Tm's empty 4f level may really lie below the conduction band, and narrow the gap.", "The gap in r²SCAN is usually too narrow, unless a real 4f level lies inside it."], "caution": "Some of these results are doubtful; see the notes after them.", "structure": {"cell": {"a": 10.304, "b": 3.39, "c": 11.943}, "sites": [["Ba", "4c", 0.2466, 0.25, 0.1497], ["Tm", "4c", 0.0725, 0.25, 0.3894], ["Tm", "4c", 0.0781, 0.25, 0.892], ["O", "4c", 0.0695, 0.25, 0.5737], ["O", "4c", 0.2908, 0.25, 0.8453], ["O", "4c", 0.3866, 0.25, 0.5176], ["O", "4c", 0.4808, 0.25, 0.2828]], "relaxed_in": "r²SCAN", "starting_structure": "a calculated one from the Materials Project"}, "values": {"sites": {"Ba": {"Vzz_1e21_V_per_m2": -11.9, "asymmetry": 0.52, "isotope": "137Ba", "quadrupole_coupling_size_MHz": 67.7, "highest_NQR_line_MHz": 35.4}, "Tm1": {"Vzz_1e21_V_per_m2": null}, "Tm2": {"Vzz_1e21_V_per_m2": null}, "O1": {"Vzz_1e21_V_per_m2": -1.22, "asymmetry": 0.23, "Vzz_axis": "along c (towards a neighbouring Tm)", "isotope": "17O", "quadrupole_coupling_size_MHz": 0.756, "highest_NQR_line_MHz": 0.224}, "O2": {"Vzz_1e21_V_per_m2": 1.46, "asymmetry": 0.79, "Vzz_axis": "along c", "isotope": "17O", "quadrupole_coupling_size_MHz": 0.905, "highest_NQR_line_MHz": 0.248}, "O3": {"Vzz_1e21_V_per_m2": -0.42, "asymmetry": 0.38, "Vzz_axis": "along a", "isotope": "17O", "quadrupole_coupling_size_MHz": 0.26, "highest_NQR_line_MHz": 0.076}, "O4": {"Vzz_1e21_V_per_m2": 1.55, "asymmetry": 0.2, "Vzz_axis": "at 86° to its shortest bond (to Tm)", "isotope": "17O", "quadrupole_coupling_size_MHz": 0.962, "highest_NQR_line_MHz": 0.286}}}, "ground_state": {"method": "r²SCAN", "program": "our DFT code", "energy_above_hull_meV_per_atom": 0, "magnetic_order_without_4f_moments": "none"}, "notes_on_the_results": {"notes": ["In 10²¹ V/m², Vzz comes out as +13.0 (asymmetry 0.07) at Tm1 and −9.72 (asymmetry 0.92) at Tm2. That isn't given as a value, since the 4f electrons are frozen as a round shell, which leaves out their own gradient.", "By Löwdin's projections, O1's p orbital along the axis of Vzz holds 1.68 electrons, and the two across it 1.66 each on average; O2's p orbital along the axis of Vzz holds 1.66 electrons, and the two across it 1.68 each on average; O4's p orbital along the axis of Vzz holds 1.65 electrons, and the two across it 1.67 each on average. These counts move charge from anions to cations, so they compare only between sites with like neighbours, and to about 0.03 electron. In our tests an imbalance of under 0.2 electron followed the gradient poorly.", "Where the asymmetry is near 1, Vzz's sign and axis say little.", "The remaining notes are on the crystal's structure and ground state.", "Learned potentials relaxed some other structures of this formula and put them higher, and DFT didn't calculate them, so one may still be lower."]}, "run_times": {"this_property": ["Our DFT code, r²SCAN single point with electric field gradients (28 atoms, 96 k-points): 16 s on 16 vCPUs (AMD EPYC).", "Our DFT code, r²SCAN single point (28 atoms, 96 k-points): 24 s on 16 vCPUs (AMD EPYC).", "Together these used 11 vCPU-minutes."]}}